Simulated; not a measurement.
{"formula": "C17H19ClN2S", "space_group": "Pc", "property": "effective masses", "method": {"name": "r²SCAN+rVV10 without spin–orbit coupling or phonons, as the bare bands' conductivity masses, averaged over each edge's carriers at 300 K", "program": "The DFT code and BoltzTraP2 26.3.1"}, "notes": ["A carrier's mass is the harmonic mean over directions.", "The distance to the next band is the least at one k-point, among the states within 0.1 eV of the edge.", "A density-of-states mass gives the effective density of states at 300 K, and can lie under the conductivity mass where a band isn't parabolic.", "Values are capped at 50 mₑ. A heavier mass is only rough, and the interpolation's noise can make it far too light.", "Coordinates of k are in the reciprocal axes of the conventional cell.", "The remaining notes are on the crystal's structure and ground state.", "In a crystal of molecules, the gap in r²SCAN+rVV10 was typically 35 to 45% narrower than by G₀W₀ in our tests."], "structure": {"cell": {"a": 8.944, "b": 9.21, "c": 11.276, "beta": 123.24}, "sites": [["C", "2a", 0, 0.0246, 0], ["C", "2a", 0.0566, 0.1651, 0.9976], ["C", "2a", 0.0643, 0.0387, 0.6322], ["C", "2a", 0.1659, 0.2419, 0.1217], ["C", "2a", 0.1778, 0.0366, 0.2577], ["C", "2a", 0.2266, 0.1792, 0.2533], ["C", "2a", 0.3347, 0.3479, 0.7825], ["C", "2a", 0.3407, 0.2717, 0.3825], ["C", "2a", 0.3494, 0.3193, 0.9093], ["C", "2a", 0.368, 0.226, 0.5222], ["C", "2a", 0.456, 0.3504, 0.6286], ["C", "2a", 0.4768, 0.318, 0.768], ["C", "2a", 0.5064, 0.2603, 0.0235], ["C", "2a", 0.6329, 0.2588, 0.8821], ["C", "2a", 0.6484, 0.2302, 1.0096], ["C", "2a", 0.6845, 0.3727, 0.5662], ["C", "2a", 0.8675, 0.0508, 0.3641], ["H", "2a", 0.0241, 0.1488, 0.637], ["H", "2a", 0.2011, 0.3533, 0.1157], ["H", "2a", 0.2127, 0.3938, 0.693], ["H", "2a", 0.2251, -0.0158, 0.3585], ["H", "2a", 0.2375, 0.2067, 0.506], ["H", "2a", 0.2385, 0.3453, 0.9193], ["H", "2a", 0.2852, 0.3815, 0.3577], ["H", "2a", 0.3669, 0.4445, 0.5815], ["H", "2a", 0.4475, 0.1266, 0.564], ["H", "2a", 0.5183, 0.2396, 0.123], ["H", "2a", 0.7148, 0.4494, 0.7423], ["H", "2a", 0.7451, 0.2371, 0.8732], ["H", "2a", 0.7727, 0.1867, 0.098], ["H", "2a", 0.7335, 0.0428, 0.3445], ["H", "2a", 0.8806, 0.4233, 0.5319], ["H", "2a", 0.9184, 0.4738, 0.6982], ["H", "2a", 0.8631, 0.0004, 0.2746], ["H", "2a", 0.8974, 0.1662, 0.3667], ["H", "2a", 1.0096, 0.217, 0.8965], ["N", "2a", 0.6294, 0.3899, 0.6529], ["N", "2a", 0.8457, 0.4175, 0.6047], ["S", "2a", 0.5592, 0.2861, 0.4031], ["Cl", "2a", 0.9806, 0.4427, 0.3988]], "relaxed_in": "r²SCAN+rVV10", "starting_structure": "a measured one from the Crystallography Open Database"}, "values": {"electron_mass_mₑ": 4.7, "electron_masses_by_direction_mₑ": {"at 11° from a": 2.8, "at 11° from the normal to the ab plane": 3.7, "along b": "over 50"}, "electron_density_of_states_mass_mₑ": 4.6, "effective_density_of_conduction_states_at_300_K_per_cm3": 2.5e+20, "conduction_bottom_at": "zone-boundary point k = (0.5, 0, 0)", "distance_to_the_next_conduction_band_eV": 0.02, "hole_mass_mₑ": 22, "hole_masses_by_direction_mₑ": {"normal to the bc plane": 11, "along c": 26, "along b": "over 50"}, "hole_density_of_states_mass_mₑ": 14, "effective_density_of_valence_states_at_300_K_per_cm3": 1.2e+21, "valence_top_at": "near k = (0.49, 0.5, −0.22)", "distance_to_the_next_valence_band_eV": 0.0}, "ground_state": {"method": "r²SCAN+rVV10", "program": "dft", "energy_above_hull_meV_per_atom": 145, "magnetic_order": "none"}, "notes_on_the_results": {"notes": ["Electrons, whose edge lies at the zone-boundary point k = (0.5, 0, 0): 2.84 mₑ at 11° from a, 3.70 at 11° from the normal to the ab plane and 81 along b, with a harmonic mean of 4.73. Their density-of-states mass, with all bands and valleys, is 4.60 mₑ. At the edge's own wavevector, the next band lies 0.19 eV higher. Among the states within 0.1 eV of the edge, that vertical distance falls to about 0.02 eV.", "The valence band comes within 0.02 eV of its top at the zone-boundary point k = (0.5, 0, 0) too.", "Holes, whose edge lies at a point near k = (0.49, 0.5, −0.22): 11.1 mₑ normal to the bc plane, 26.5 along c and 92 along b, with a harmonic mean of 21.7. Their band comes within 0.02 eV of that edge at the zone-boundary point k = (0.5, 0, 0), where the gap counts as direct. Their density-of-states mass, with all bands and valleys, is 13.5 mₑ. At the edge's own wavevector, the next band lies 0.09 eV lower. Among the states within 0.1 eV of the edge, that vertical distance falls to zero.", "The remaining notes are on the crystal's structure and ground state.", "Its volume ends 6% smaller than in the measured structure from which it began. The calculation leaves out thermal and zero-point expansion."], "on_the_method": {"known_error": "We have no test on crystals of molecules or on bands as narrow as its electrons' and holes', whose masses depend strongly on the functional, and whose real carriers often hop as small polarons."}}, "run_times": {"this_property": ["r²SCAN+rVV10 single point with band energies, 6 runs (80 atoms, 18 k-points): from 11 s (bands at 1 k-point) to 3.3 min (bands at 320 k-points) on 16 vCPUs, summing to 9.4 min.", "BoltzTraP2, band interpolation and Boltzmann transport (80 atoms, 16 bands, 244 irreducible k-points): 4 s on 4 vCPUs (Intel Xeon).", "Together these used 2.5 vCPU-hours."]}}